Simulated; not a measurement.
{"formula": "ScMn2B6", "space_group": "Immm", "property": "orbital make-up of the electronic states", "method": {"name": "r²SCAN, with Löwdin's projections of the states", "program": "our DFT code", "known_error": "In our tests on 61 crystals, our DFT code and VASP agreed within 0.05 eV on a centre and 1 point on a share nine times in ten, but another choice of orbitals often changes a share by 10 to 60% of itself, and typically moves a centre by 0.1 eV, or by 0.3 for an early metal's d and 0.7 for a metal's p."}, "notes": ["Our DFT code projects the states on free atoms' orbitals, made orthogonal by Löwdin's method, and our own script averages over energy, so counts and shares are approximate.", "A shell's centre is the mean energy of the middle 80% of its filled states, over all its element's atoms, and its marks are the means around their 10% and 90% points. Its count includes its share of the bonds, so a formally empty shell has one too.", "Energies are from the Fermi level, and states are counted down to −12 eV, or −17 for Sc 3d and B 2p. A shell may have gaps between its marks, so its centre is a mean and needn't be a level. Weight in a distant band can pull a mark far out, and the centre too.", "Densities of states are of both spins, and are converged to about 5%, except beside narrow peaks and in dips. Those at the Fermi level are averaged over about 0.1 eV, so beside a steep edge they take in its tail.", "The rest of the states lies in shells that aren't named, such as most elements' outer s, or in no orbital, as between the atoms. Most metals' empty p shells aren't projected on, so their neighbours' counts and shares take in part of that weight.", "The d shell of Sc is wide enough to take in part of the neighbours' states, so its weight in the filled states and at the Fermi level can be too high.", "The remaining notes are on the crystal's structure and ground state.", "r²SCAN can give a metal moments that are too large, or that the real one lacks, and can choose the wrong order."], "values": {"filled_shells": {"Sc 3d": {"electrons_per_atom": 1.7, "centre_eV": -3.04, "lower_mark_eV": -8.2, "upper_mark_eV": -0.6}, "Mn 3d": {"electrons_per_atom": 5.8, "centre_eV": -2.91, "lower_mark_eV": -6.5, "upper_mark_eV": -0.7}, "B 2p": {"electrons_per_atom": 2.6, "centre_eV": -5.35, "lower_mark_eV": -10.2, "upper_mark_eV": -1.9}}, "states_at_the_fermi_level_per_eV_per_atom": 0.21, "mean_states_per_eV_per_atom_in_ranges_from_the_fermi_level": {"−1.5 to 0 eV": 0.36, "−0.3 to 0 eV": 0.25, "0 to 0.3 eV": 0.18, "0 to 1.5 eV": 0.31}, "shares_at_the_fermi_level_percent": {"Mn 3d": 57, "B 2p": 28, "Sc 3d": 10, "the rest": 5}, "states_at_the_fermi_level_per_eV_per_atom_of_its_element": {"Sc 3d": 0.19, "Mn 3d": 0.55, "B 2p": 0.09}}, "structure": {"cell": {"a": 3.039, "b": 6.264, "c": 8.237}, "sites": [["Sc", "2a", 0, 0, 0], ["Mn", "4j", 0.5, 0, 0.3461], ["B", "4h", 0, 0.1485, 0.5], ["B", "8l", 0, 0.2396, 0.3047]], "relaxed_in": "r²SCAN", "starting_structure": "a calculated one from the Alexandria database"}, "ground_state": {"method": "r²SCAN", "program": "our DFT code", "energy_above_hull_meV_per_atom": 66, "magnetic_order": "antiferromagnetic"}, "notes_on_the_results": {"notes": ["Within 1.5 eV of the Fermi level the density of states, per eV and atom and averaged over about 0.1 eV, is highest (0.49) at the upper end of that range. Within 1.5 eV of the Fermi level it is lowest (0.17) at +0.15 eV."]}, "run_times": {"this_property": ["Our DFT code, r²SCAN single point with density of states (18 atoms, 360 k-points, 1,936-point k-mesh for the density of states, spin-polarised): 47 s on 16 vCPUs (AMD EPYC)."]}}